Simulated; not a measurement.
{"material": "amorphous SiO₂/largely crystalline HfO₂ with an oxide layer of 50% Po and 50% Ti", "family": "dipole layers between amorphous silica and largely crystalline hafnia", "design": {"dopant": "Po", "codopant": "Ti", "share": 50}, "added_cations_1e14_per_cm2": {"Po": 3.63, "Ti": 3.63}, "method": "Learned potentials made this structure. NEP89 quenched the two films, and PET-MAD relaxed them, and then, with every mass set to 25 u, melted the middle of the stack at 5000 K, held it at 3200 K for 4.5 ps, cooled it to 1400 K in 9 ps and then to 100 K, and relaxed it. r²SCAN at 500 eV (PAW, Γ point, dipole correction) then relaxed it for up to 12 steps, towards 0.12 eV/Å. Atoms tagged 0 stayed where the potentials put them, and those tagged 2 moved as one body. The undoped stacks' and crystalline oxides' values were calculated beforehand in the DFT code, with the same PAW files. A threshold shift is the vacuum step of a blank, which is the same stack with a layer of HfO₂, less this stack's.", "check_against_measurements": "This method missed its check: for six elements, differences between mean shifts were 0.32 V off, where 0.25 was allowed and predicting no change gives 0.44. That supports a large change's direction, and not its size. The other quantities are unchecked. No measured shift was compared for Po. Measured with Ti alone, in other stacks: about +0.25 V for 1 nm of its oxide (Maeng et al., Applied Physics Letters 96, 082905, 2010).", "limits": "There is no silicon channel, gate metal or fixed charge, and the layer was put at the interface by hand. The potentials have no explicit long-range electrostatics. PET-MAD's energies favour large dipoles more than r²SCAN's do, so it probably exaggerates differences between layers. The slab's free faces can set its gap. The melt's height is fixed by an assumed volume for each oxide, which the added thickness mostly repeats.", "note": "This is one small glass. Its step scatters from glass to glass by 0.6 to 1.2 V, depending on the layer, so only the mean of many is a prediction. A state's shares are as the DFT code divides it among the atoms, and another division would give other shares.", "zero_of_the_shifts": "The blank only adds HfO₂ to HfO₂, which should shift nothing, yet its vacuum step lies 0.26 ± 0.05 V from that of the stack with no layer, for an unknown cause. So the zero of these shifts is unsure by about that much, and those from the blank were mostly more negative than the measured ones.", "threshold_shift_of_all_cells_V": {"mean": -0.823, "standard_error": 0.069, "cells": 125, "mean_from_the_stack_with_no_layer": -0.55}, "r2SCAN": {"vacuum_step_hafnia_less_silica_eV": -0.413, "slab_gap_eV": 2.659, "highest_filled_state_shares": {"Si": 0.0, "O": 0.95, "Hf": 0.04, "Ti": 0.0, "Po": 0.0}, "lowest_empty_state_shares": {"Si": 0.02, "O": 0.27, "Hf": 0.01, "Ti": 0.55, "Po": 0.15}, "threshold_shift_V": -0.991, "largest_force_left_eV_per_angstrom": 0.033, "dopants": {"Po": {"effective_coordination_number": 3.72, "oxygen_bond_angstrom": 2.085, "share_of_its_oxygens_on_Si": 0.14, "share_of_its_oxygens_on_Hf": 0.57}, "Ti": {"effective_coordination_number": 4.29, "oxygen_bond_angstrom": 1.874, "share_of_its_oxygens_on_Si": 0.39, "share_of_its_oxygens_on_Hf": 0.44}}, "Si_O_Si_bridges": 40, "oxygens_on_one_Si": 16, "O_O_bonds": 0}, "structure_from_the_learned_potentials": {"cell_angstrom": [10.5, 10.5, 29.0], "elements": "Si O Si O O Si Si O Si O O O O Si O Si O O O O Si O Si O O Si Si Si O O O O Si O O Si O O O Si O O O Si O Si O O O O O O O Si Si O O O O O O O Si Si Si O Si O O Si O O O Hf O O O Hf Hf O Hf O O O O O O O O O O Hf O O O Hf O O O Hf O O O O O Hf O O O Hf O Hf O Hf Hf O Hf O O O O O Hf Hf O Hf Hf O O O Hf O Hf Hf O O Hf O O O Hf O Hf Hf O Ti Po Po O O O O O O Ti O Ti O Po O O O O O O O Po Ti", "tags": "000011000110111111111010000111101010110101001101010011001110000000001100122111212212122122211111112122112221221221221211122211112212211221222111111111111111111111111111", "positions_angstrom": [[4.75, 7.036, 8.566], [2.42, 5.132, 5.82], [0.911, 1.338, 6.085], [9.968, 1.146, 5.316], [7.962, 9.214, 10.532], [7.412, 5.733, 9.214], [4.015, 5.354, 6.198], [6.361, 6.863, 8.776], [9.177, 10.267, 5.749], [10.132, 8.303, 9.49], [5.796, 0.218, 12.006], [8.077, 5.046, 7.918], [4.337, 7.828, 20.093], [4.441, 0.519, 11.151], [6.664, 4.609, 10.13], [3.571, 2.804, 17.444], [2.951, 4.68, 10.29], [6.761, 4.907, 12.751], [4.634, 0.917, 9.572], [2.156, 8.703, 9.363], [1.633, 4.664, 9.361], [4.184, 5.686, 7.806], [2.976, 8.288, 10.696], [8.884, 2.545, 8.031], [4.571, 6.675, 5.41], [6.017, 2.934, 6.173], [1.333, 4.062, 6.414], [8.243, 0.325, 10.546], [4.194, 1.529, 16.601], [3.0, 4.351, 13.363], [8.453, 0.752, 12.146], [9.097, 10.41, 7.389], [0.586, 8.21, 12.738], [2.568, 8.235, 5.429], [8.45, 5.147, 14.707], [8.727, 3.839, 7.057], [7.183, 2.766, 14.283], [7.154, 1.055, 9.588], [7.56, 3.459, 5.968], [7.073, 4.394, 14.303], [10.188, 4.301, 6.42], [0.504, 5.096, 12.472], [1.618, 2.688, 5.579], [0.97, 7.788, 8.782], [1.2, 6.208, 9.019], [9.004, 7.972, 10.556], [4.386, 8.223, 7.506], [3.731, 9.563, 11.264], [6.209, 0.022, 7.424], [9.658, 0.728, 9.83], [0.701, 8.116, 7.247], [10.209, 9.089, 5.228], [0.472, 3.861, 10.15], [7.227, 3.929, 11.504], [6.171, 10.5, 5.794], [0.667, 1.459, 7.684], [8.414, 6.519, 10.199], [3.513, 1.552, 12.009], [4.079, 7.24, 10.038], [5.818, 1.536, 5.333], [7.659, 10.104, 5.219], [1.819, 3.884, 7.935], [4.148, 8.184, 5.883], [5.887, 1.155, 8.534], [1.2, 8.951, 5.943], [4.926, 4.071, 5.78], [9.696, 1.158, 8.275], [5.078, 9.391, 5.293], [0.204, 2.459, 12.497], [10.421, 3.819, 11.685], [1.77, 10.483, 5.954], [5.759, 2.565, 7.743], [4.445, 0.742, 19.801], [4.417, 2.489, 23.357], [0.417, 9.493, 21.769], [10.007, 5.445, 17.862], [7.336, 6.001, 18.243], [0.406, 9.653, 19.436], [7.083, 7.739, 22.254], [10.023, 2.984, 17.715], [4.42, 5.988, 23.356], [3.274, 0.74, 23.779], [9.59, 9.676, 17.711], [5.716, 7.738, 23.726], [2.009, 2.654, 17.954], [0.419, 5.991, 21.768], [5.668, 9.492, 21.77], [1.835, 9.31, 18.158], [0.464, 4.239, 23.723], [8.193, 2.489, 21.965], [8.196, 5.99, 21.963], [5.247, 10.188, 16.385], [5.232, 8.125, 15.548], [0.731, 4.47, 15.191], [4.572, 6.423, 17.909], [5.773, 6.27, 19.623], [0.384, 7.197, 14.025], [9.679, 7.732, 19.353], [8.524, 4.239, 23.776], [0.422, 5.966, 19.657], [5.665, 2.49, 21.77], [3.276, 7.74, 23.778], [4.674, 9.247, 18.027], [5.841, 4.923, 15.19], [0.414, 2.488, 21.766], [9.669, 2.488, 23.353], [3.273, 4.24, 23.781], [4.563, 3.25, 18.609], [5.715, 4.238, 23.726], [9.672, 9.488, 23.357], [1.582, 7.703, 20.152], [9.668, 5.988, 23.354], [0.467, 0.74, 23.726], [8.417, 4.269, 18.546], [1.832, 4.24, 22.253], [2.946, 9.49, 21.966], [5.932, 2.29, 19.656], [5.668, 5.989, 21.769], [9.672, 7.866, 12.012], [1.892, 6.062, 18.12], [6.688, 4.275, 20.076], [8.526, 0.741, 23.781], [4.419, 9.49, 23.355], [7.082, 0.739, 22.255], [9.741, 0.965, 19.269], [3.005, 7.792, 18.614], [4.357, 5.92, 16.002], [7.023, 0.054, 17.129], [2.943, 2.49, 21.968], [2.946, 5.988, 21.966], [8.8, 1.069, 17.37], [5.716, 0.741, 23.728], [1.832, 0.739, 22.251], [1.093, 4.385, 17.103], [1.764, 1.54, 14.686], [8.194, 9.49, 21.973], [1.834, 7.739, 22.252], [1.566, 0.765, 20.17], [8.525, 7.737, 23.78], [0.466, 7.741, 23.725], [7.082, 4.239, 22.252], [9.541, 4.237, 20.101], [0.053, 1.043, 13.836], [0.578, 2.461, 19.636], [9.444, 1.136, 15.444], [8.936, 6.902, 14.517], [8.2, 8.103, 17.978], [3.642, 1.751, 14.127], [1.576, 4.271, 20.123], [0.578, 9.748, 13.177], [3.322, 4.124, 16.468], [8.987, 7.452, 16.167], [6.878, 7.844, 20.09], [6.412, 2.584, 11.793], [1.552, 5.476, 14.005], [1.869, 7.79, 11.804], [5.327, 9.758, 19.851], [4.024, 10.282, 14.543], [4.253, 5.004, 11.893], [6.856, 0.483, 20.112], [8.807, 3.846, 11.476], [7.505, 7.723, 13.792], [7.435, 2.494, 18.213], [4.313, 6.84, 12.673], [2.714, 6.44, 15.133], [6.58, 10.443, 14.429], [5.636, 8.644, 13.581], [6.97, 1.279, 13.117]]}, "structure_after_r2SCAN": {"cell_angstrom": [10.5, 10.5, 29.0], "elements": "Si O Si O O Si Si O Si O O O O Si O Si O O O O Si O Si O O Si Si Si O O O O Si O O Si O O O Si O O O Si O Si O O O O O O O Si Si O O O O O O O Si Si Si O Si O O Si O O O Hf O O O Hf Hf O Hf O O O O O O O O O O Hf O O O Hf O O O Hf O O O O O Hf O O O Hf O Hf O Hf Hf O Hf O O O O O Hf Hf O Hf Hf O O O Hf O Hf Hf O O Hf O O O Hf O Hf Hf O Ti Po Po O O O O O O Ti O Ti O Po O O O O O O O Po Ti", "tags": "000011000110111111111010000111101010110101001101010011001110000000001100122111212212122122211111112122112221221221221211122211112212211221222111111111111111111111111111", "positions_angstrom": [[4.75, 7.036, 8.566], [2.42, 5.132, 5.82], [0.911, 1.338, 6.085], [9.968, 1.146, 5.316], [7.947, 9.186, 10.509], [7.406, 5.723, 9.211], [4.015, 5.354, 6.198], [6.361, 6.863, 8.776], [9.177, 10.267, 5.749], [10.108, 8.269, 9.458], [5.81, 0.174, 11.956], [8.077, 5.046, 7.918], [4.504, 7.871, 19.907], [4.442, 0.526, 11.138], [6.656, 4.573, 10.09], [3.708, 2.832, 17.298], [2.977, 4.723, 10.266], [6.808, 4.83, 12.673], [4.633, 0.902, 9.552], [2.129, 8.733, 9.365], [1.658, 4.676, 9.346], [4.184, 5.686, 7.806], [2.97, 8.305, 10.674], [8.884, 2.545, 8.031], [4.571, 6.675, 5.41], [6.017, 2.934, 6.173], [1.333, 4.062, 6.414], [8.252, 0.293, 10.513], [4.344, 1.565, 16.445], [2.974, 4.301, 13.224], [8.486, 0.713, 12.106], [9.097, 10.41, 7.389], [0.627, 8.199, 12.71], [2.568, 8.235, 5.429], [8.475, 5.077, 14.649], [8.727, 3.839, 7.057], [7.158, 2.7, 14.228], [7.166, 1.039, 9.569], [7.56, 3.459, 5.968], [7.101, 4.334, 14.23], [10.188, 4.301, 6.42], [0.431, 5.125, 12.384], [1.618, 2.688, 5.579], [0.97, 7.788, 8.782], [1.228, 6.218, 9.01], [8.997, 7.95, 10.542], [4.386, 8.223, 7.506], [3.708, 9.577, 11.264], [6.209, 0.022, 7.424], [9.671, 0.696, 9.817], [0.701, 8.116, 7.247], [10.209, 9.089, 5.228], [0.503, 3.849, 10.103], [7.25, 3.852, 11.433], [6.171, 10.5, 5.794], [0.667, 1.459, 7.684], [8.393, 6.493, 10.225], [3.562, 1.598, 11.976], [4.084, 7.271, 10.028], [5.818, 1.536, 5.333], [7.659, 10.104, 5.219], [1.819, 3.884, 7.935], [4.148, 8.184, 5.883], [5.887, 1.155, 8.534], [1.2, 8.951, 5.943], [4.926, 4.071, 5.78], [9.696, 1.158, 8.275], [5.078, 9.391, 5.293], [0.271, 2.461, 12.43], [10.43, 3.803, 11.622], [1.77, 10.483, 5.954], [5.759, 2.565, 7.743], [4.62, 0.792, 19.552], [4.603, 2.551, 23.154], [0.602, 9.555, 21.565], [10.154, 5.515, 17.666], [7.484, 6.079, 18.058], [0.574, 9.707, 19.246], [7.269, 7.801, 22.051], [10.175, 3.032, 17.557], [4.605, 6.05, 23.153], [3.46, 0.802, 23.576], [9.711, 9.722, 17.556], [5.902, 7.8, 23.523], [2.159, 2.653, 17.792], [0.605, 6.053, 21.565], [5.853, 9.554, 21.567], [1.976, 9.352, 17.942], [0.65, 4.301, 23.52], [8.379, 2.551, 21.762], [8.381, 6.052, 21.76], [5.379, 10.201, 16.216], [5.268, 8.056, 15.368], [0.775, 4.437, 15.061], [4.701, 6.429, 17.736], [5.921, 6.314, 19.432], [0.415, 7.181, 13.975], [9.823, 7.781, 19.205], [8.709, 4.302, 23.573], [0.586, 6.03, 19.466], [5.85, 2.553, 21.567], [3.461, 7.802, 23.575], [4.833, 9.242, 17.834], [5.85, 4.874, 15.068], [0.6, 2.55, 21.562], [9.854, 2.55, 23.15], [3.458, 4.302, 23.578], [4.716, 3.314, 18.43], [5.9, 4.3, 23.523], [9.857, 9.551, 23.154], [1.754, 7.767, 19.951], [9.854, 6.05, 23.15], [0.653, 0.803, 23.522], [8.575, 4.342, 18.369], [2.018, 4.302, 22.049], [3.131, 9.552, 21.763], [6.093, 2.346, 19.467], [5.853, 6.051, 21.566], [9.706, 7.886, 11.98], [2.046, 6.129, 17.909], [6.851, 4.337, 19.87], [8.711, 0.804, 23.578], [4.605, 9.552, 23.152], [7.268, 0.802, 22.052], [9.877, 1.018, 19.133], [3.152, 7.843, 18.43], [4.415, 5.952, 15.848], [7.128, 0.1, 16.988], [3.128, 2.552, 21.764], [3.132, 6.051, 21.763], [8.916, 1.113, 17.255], [5.901, 0.803, 23.524], [2.017, 0.801, 22.048], [1.233, 4.409, 16.96], [1.807, 1.525, 14.652], [8.38, 9.552, 21.769], [2.019, 7.802, 22.049], [1.738, 0.812, 19.96], [8.71, 7.799, 23.577], [0.652, 7.803, 23.521], [7.267, 4.302, 22.049], [9.681, 4.338, 19.922], [0.122, 1.037, 13.755], [0.736, 2.497, 19.462], [9.478, 1.172, 15.302], [8.945, 6.845, 14.359], [8.328, 8.153, 17.874], [3.663, 1.77, 14.1], [1.729, 4.329, 19.881], [0.662, 9.74, 13.106], [3.416, 4.117, 16.287], [8.934, 7.52, 15.932], [7.033, 7.927, 19.852], [6.424, 2.52, 11.73], [1.563, 5.472, 13.895], [1.916, 7.734, 11.792], [5.492, 9.794, 19.662], [4.107, 10.331, 14.429], [4.285, 4.903, 11.837], [7.021, 0.537, 19.896], [8.822, 3.745, 11.369], [7.484, 7.568, 13.542], [7.585, 2.564, 18.028], [4.445, 6.708, 12.654], [2.74, 6.419, 14.978], [6.68, 10.308, 14.321], [5.692, 8.548, 13.432], [6.995, 1.206, 13.073]]}, "run_times": ["melt and quench of 2 cells with the learned potential PET-MAD, 64 runs (168 atoms): 2,137 to 4,847 s each on 4 vCPUs (AMD EPYC, Intel Xeon).", "r²SCAN relaxation, 127 runs (168 atoms): 443 to 2,405 s each on 16 vCPUs (AMD EPYC, Intel Xeon).", "HSE06 single point, 4 runs (168 atoms): 873 to 1,854 s each on 16 vCPUs (AMD EPYC, Intel Xeon)."]}